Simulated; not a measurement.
{"fragment": "CH3CH2NHCH3", "formula": "C3H9N", "face": "Ir(111)", "about": "Part of a network of reactions for the thermal atomic layer deposition of Ir on itself. The slab was cut from the crystal at rev-vdW-DF2's lattice (a = 3.859 Å), and is 11.1 Å thick, with its lowest 67% of atoms held. In rev-vdW-DF2's tests of this slab with Cl, CO and an adatom, a finer k-mesh than the energies' moved an energy of adsorption by up to 0.02 eV (1.0%), a wider cell (where the site was the same) by 0.05 eV (2.3%), and more held layers by 0.06 eV (2.9%), where the percentages are of those energies' mean size.", "method": "Plane-wave PAW DFT. rev-vdW-DF2 made the structures and vibrations, from starts that learned potentials proposed, and r²SCAN+rVV10, optB88-vdW and RPBE are single points on those structures. optB88-vdW is close kin to rev-vdW-DF2, so their agreement shows little, and RPBE has no dispersion, so it binds large fragments too weakly. A star marks what is adsorbed. Each fragment is alone in its cell on a clean face, where a film that grows is crowded and rough. Energies are electronic, with no zero-point energy unless they say so. The slab is Ir96, with its lowest 64 atoms held, in a cell of 1.03 nm² by 30 Å, with a dipole correction. Its k-mesh is 2×2 shifted for structures and 3×3 shifted for energies, which are extrapolated from a Gaussian smearing of 0.2 eV. Each energy had a search for lower electronic states. rev-vdW-DF2's also tested for a magnet, and the other methods have spin only where it found one. Free molecules and solids were relaxed in rev-vdW-DF2 too, in cells and meshes of their own, and each method has one cutoff for them and the slab. Atoms count as bonded within 1.22 times the sum of their covalent radii plus 0.1 Å, and hollows of different stacking aren't told apart. Wavenumbers are with the slab held still, so by the reduced mass the stretch of a bond to one of its atoms is too low, by up to about half where that atom is much the lighter.", "search": "The learned potential PET-MAD relaxed 112 starts, which were made by docking it at random sites. It then tried 64 changes to the lowest. Another learned potential relaxed 144 more starts. DFT relaxed 3 of the proposed structures.", "known_errors": ["Against 9 binding energies of H, O and small molecules on Ru, Rh and Ir, derived from measurements, the mean absolute error was 0.33 eV (29% of the mean size) in rev-vdW-DF2, 0.49 (43%) in r²SCAN+rVV10, 0.33 (29%) in optB88-vdW and 0.29 (25%) in RPBE. In rev-vdW-DF2, all of them were too strong. RPBE's error is mostly that of NH₃ and two alkanes, which it binds too weakly or not at all. In rev-vdW-DF2, 7 differences between them of over 0.2 eV (0.61 on average) were 25% off, and 100% had the right sign. So rev-vdW-DF2 missed our pass mark (0.2 eV and 25%, with differences under 50% off and 85% right in sign). Trends between faces are barely tested. No measured case had a halogen, a precursor or a large ligand, or was on Mo or a compound.", "A random 75 early fragments were searched again, about three times as hard and from another seed. In rev-vdW-DF2 that found a state over 0.1 eV lower (3% of a mean formation energy) in 6 of them, by at most 0.8 eV. The larger ones among them had had about 50 to 65 starts on PET-MAD, where later ones have 112."], "adsorption_energy_eV": {"reaction": "CH3CH2NHCH3(g) → CH3CH2NHCH3*", "rev-vdW-DF2": -1.57, "r²SCAN+rVV10": -1.83, "optB88-vdW": -1.61, "RPBE": -0.37, "range": "1.46 eV, 109% of their mean size (0.26 eV without RPBE)", "signs": "agree"}, "formation_energy_eV": {"reaction": "3 CH4(g) + NH3(g) → CH3CH2NHCH3* + 3 H2(g)", "rev-vdW-DF2": 0.87, "r²SCAN+rVV10": 0.9, "optB88-vdW": 0.82, "RPBE": 2.53, "range": "1.71 eV, 134% of their mean size (0.08 eV without RPBE)", "signs": "agree"}, "desorption": {"about": "Whole, by detailed balance with an ideal gas, assuming that every collision sticks with no barrier, on 15 sites a nm². It may react sooner. The adsorbate's atoms vibrate harmonically on a rigid slab, with imaginary modes and those under 50 cm⁻¹ raised to that, which understates the entropy of what is loosely bound.", "°C": [200, 300, 400], "rev-vdW-DF2_zero_point_change_on_adsorbing_eV": 0.06, "free_energy_of_adsorption_at_10_Pa_eV": {"rev-vdW-DF2": [-0.2, 0.07, 0.34], "r²SCAN+rVV10": [-0.46, -0.19, 0.08], "optB88-vdW": [-0.23, 0.04, 0.31]}, "log10_rate_constant_per_s": {"rev-vdW-DF2": [1.9, 4.6, 6.5], "r²SCAN+rVV10": [-0.9, 2.3, 4.5], "optB88-vdW": [1.5, 4.3, 6.2], "range": [2.8, 2.3, 2.0]}, "unbound_at_this_structure_or_too_weakly_bound_for_a_rate_in": ["RPBE"]}, "in_rev-vdW-DF2": {"bonded": "N to 1 Ir", "bonds_to_the_slab_Å": {"N8–Ir(s)": [2.2]}, "own_bonds_Å": {"C1–C5": 1.51, "C5–N8": 1.5, "N8–C10": 1.48}, "bader_charge_e": 0.22, "bader_charges_e": {"C1": 0.02, "C5": 0.29, "N8": -0.91, "C10": 0.29}, "work_function_eV": {"clean": 5.75, "with_it": 4.42}, "d_band_centre_of_the_bonded_atoms_when_clean_eV": -2.13, "largest_move_of_a_slab_atom_Å": 0.13, "wavenumbers_cm-1": "56 79 84 147 175 217 267 277 310 434 507 761 796 951 1004 1017 1033 1107 1150 1170 1269 1319 1350 1387 1399 1406 1414 1429 1429 1441 2826 2882 2912 2924 2983 2987 3028 3033 3277", "poses_and_their_eV_above_it_on_the_structures_mesh": [["N to 1 Ir", 0.0], ["N to 1 Ir", 0.06]], "structure_Å": "C1 0.00 0.00 3.34; H2 0.07 0.58 2.40; H3 -0.99 0.21 3.76; H4 0.76 0.38 4.03; C5 0.13 -1.48 3.07; H6 0.14 -2.04 4.02; H7 -0.73 -1.85 2.48; N8 1.37 -1.88 2.32; H9 1.39 -2.91 2.33; C10 2.59 -1.40 3.01; H11 3.46 -1.91 2.58; H12 2.52 -1.62 4.09; H13 2.71 -0.32 2.86; Ir(s) 1.36 -1.67 0.13"}, "run_times": ["a search for a fragment's poses with the learned potential PET-MAD (109 atoms): 1,052 s on 16 vCPUs (Intel Xeon).", "relaxations with a learned potential, and not DFT (109 atoms): 26 s on one shared H100.", "rev-vdW-DF2 relaxation of a slab, 4 runs (96 to 109 atoms): 58 to 228 s each on 16 vCPUs (AMD EPYC).", "rev-vdW-DF2 single point on a slab, with a search for lower electronic states, 3 runs (96 to 109 atoms): 37 to 674 s each on 16 vCPUs (AMD EPYC).", "r²SCAN+rVV10 single point on a slab, with a search for lower electronic states, 2 runs (96 to 109 atoms): 276 to 378 s each on 16 vCPUs (AMD EPYC).", "optB88-vdW single point on a slab, with a search for lower electronic states, 2 runs (96 to 109 atoms): 70 to 140 s each on 16 vCPUs (AMD EPYC).", "RPBE single point on a slab, with a search for lower electronic states, 2 runs (96 to 109 atoms): 52 to 73 s each on 16 vCPUs (AMD EPYC).", "rev-vdW-DF2 force constants of an adsorbate by finite differences in the DFT code, 3 runs (109 atoms): 589 to 900 s each on 16 vCPUs (AMD EPYC)."]}